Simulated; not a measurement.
{"formula": "CaTi(SO4)3", "space_group": "R3c", "property": "Bader charges", "method": {"name": "r²SCAN, with Bader's analysis of the density", "program": "our DFT code", "known_error": "In our tests on over 100 crystals, our DFT code's and VASP's mean charges of an element differed by 0.01 e in the median, and by about 0.3 e at most, in perchlorates, where our DFT code's match a calculation with all the electrons."}, "notes": ["Sites are numbered by element in the order of the structure's list, and are given only where an element's atoms differ by 0.05 e or more.", "A Bader charge is not an oxidation state: in a salt it's usually smaller, and in an alloy it also counts how the atoms share the space.", "Our own script averages the atoms' charges, and gives any maximum of the density on a bond between two like atoms of a non-metal or metalloid to those atoms.", "The remaining notes are on the crystal's structure and ground state.", "The gap in r²SCAN is typically 20 to 30% too narrow, by our tests."], "structure": {"cell": {"a": 8.645, "c": 23.01}, "sites": [["Ca", "6a", 0, 0, -0.0001], ["Ti", "6a", 0, 0, 0.2135], ["S", "18b", 0.0842, 0.3671, 0.282], ["O", "18b", 0.0292, 0.207, 0.5674], ["O", "18b", 0.0299, 0.2696, 0.9712], ["O", "18b", 0.1026, 0.21, 0.2629], ["O", "18b", 0.2201, 0.4518, 0.3302]], "relaxed_in": "r²SCAN", "starting_structure": "a calculated one from the Materials Project"}, "values": {"mean_charges_e": {"Ca": 1.71, "Ti": 2.45, "S": 4.13, "O": -1.38}, "charges_of_unlike_sites_e": {"O1": -1.41, "O2": -1.42, "O3": -1.33, "O4": -1.35}, "mean_basin_volumes_Å3": {"Ca": 12.5, "Ti": 7.0, "S": 3.4, "O": 16.1}}, "ground_state": {"method": "r²SCAN", "program": "our DFT code", "energy_above_hull_meV_per_atom": 0, "magnetic_order": "none"}, "notes_on_the_results": {"notes": ["The basins leave out 10% of the cell, where the density is under 0.001 electrons per bohr³."]}, "run_times": {"this_property": ["Our DFT code, r²SCAN single point with Bader charges (34 atoms, 108 k-points): 29 s on 16 vCPUs (AMD EPYC)."]}}